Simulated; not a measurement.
{"formula": "BeGeAsP", "space_group": "Cc", "property": "surface energy and band edges", "of": {"face": "(1 1 0)", "terminations": ["Be, with P at 0.40 Å beneath it as cut", "As, with Be at 0.60 Å beneath it as cut"]}, "method": {"name": "r²SCAN on a slab, with HSE06 for the band edges that are marked so", "program": "dft", "known_error": "We haven't tested such a face's values against measurement."}, "notes": ["The surface stress is rough: in our test on one face of a metal, it went from 0.8 to 1.9 N/m with the mesh and the thickness.", "The cut breaks 6.4 Be–As (2.26 Å), 3.2 Be–P (2.18 Å) and 3.2 Ge–As (2.42 Å) bonds per nm², for the two new faces together.", "The slab's two sides differ, so its energy and stress are their means, and any pair of numbers is in the order of the terminations.", "The slab is bare and stoichiometric. A learned potential (PET-OMat) chose its cut and starting positions, from which r²SCAN relaxed it, with its middle held. A reconstruction may have been missed."], "caution": "Some of these results are doubtful; see the notes after them.", "values": {"mean_surface_energy_J_per_m2": 1.21, "ionisation_energy_eV": null, "electron_affinity_eV": null, "mean_tensile_surface_stress_averaged_over_directions_N_per_m": 1.4, "outer_atoms_move_out_from_slab_middle_A": [{"Be": -0.71}, {"As": -0.01}]}, "structure": {"cell": {"a": 7.485, "b": 7.485, "c": 6.491, "beta": 125.17}, "sites": [["Be", "4a", 0, 0.1336, 0], ["Ge", "4a", 0.0134, 0.3802, 0.5], ["As", "4a", 0.1179, 0.1106, 0.7502], ["P", "4a", 0.1448, 0.3625, 0.2499]], "relaxed_in": "r²SCAN", "starting_structure": "a calculated one from the Open Quantum Materials Database", "slab": {"atoms": 40, "thickness_A": 23.7, "surface_cell": {"a": 5.29, "b": 6.49, "gamma": 114.0}}}, "ground_state": {"method": "r²SCAN", "program": "dft", "energy_above_hull_meV_per_atom": 3, "magnetic_order": "none"}, "notes_on_the_results": {"notes": ["Once relaxed, the slab seems to have an electric field inside, which tilts its levels from one face to the other. So its levels are unreliable, and aren't given as values.", "The slab has no gap, because its faces have states of their own or charge passes between them. Moments or a larger reconstruction could open a gap and lower the energy.", "Another cut of this face gives 1.12 J/m², as the mean of its two sides.", "The remaining notes are on the crystal's structure and ground state.", "At its size, the gap in r²SCAN is typically 20 to 40% too narrow, by our tests, and can be under half the real one."]}, "run_times": {"this_property": ["The learned potential PET-OMat, first guess at the structure, which DFT may not use (8 atoms): 9 s on 4 vCPUs (Intel Xeon).", "The learned potential PET-OMat, screening and relaxations of candidate slabs, 3 runs (at most 128 atoms): from 49 s (1 face) to 2.8 min (14 faces) on 16 vCPUs, summing to 4.7 min.", "r²SCAN relaxation in a fixed cell, 2 runs (24 atoms, 16 k-points, cell with vacuum, 4 steps): 95 s to 1.7 min each on 4 vCPUs.", "r²SCAN single point, 4 runs: from 19 s (8 atoms, 225 k-points) to 97 s (24 atoms, 25 k-points, cell with vacuum) on 4 vCPUs, summing to 3.8 min.", "r²SCAN relaxation in a fixed cell, 9 runs (cell with vacuum): from 22 s (24 atoms, 20 k-points, 7 steps) to 1.9 min (80 atoms, 12 k-points, 8 steps) on 16 vCPUs (AMD EPYC), summing to 8.4 min.", "r²SCAN single point, 22 runs: from 12 s (24 atoms, 16 k-points, cell with vacuum) to 4.2 min (80 atoms, 54 k-points, cell with vacuum) on 16 vCPUs, summing to 20 min.", "r²SCAN single point, 4 runs: from 15 s (8 atoms, 252 k-points) to 20 s (8 atoms, 240 k-points) on 4 vCPUs (AMD EPYC), summing to 74 s.", "r²SCAN single point with band energies, 4 runs (cell with vacuum): from 52 s (40 atoms, 25 k-points, bands at 20 k-points) to 2.3 min (80 atoms, 15 k-points, bands at 17 k-points) on 16 vCPUs (AMD EPYC), summing to 5.7 min.", "r²SCAN single point with band energies, 2 runs (8 atoms, bands at 1 k-point): 9 s (5×5×5 k-mesh) and 11 s (128 k-points) on 4 vCPUs (AMD EPYC).", "HSE06 single point with band energies (8 atoms, 5×5×5 k-mesh, bands at 4 k-points): 21 s on 16 vCPUs (AMD EPYC).", "HSE06 single point, 5 runs (cell with vacuum): from 33 s (24 atoms, 9 k-points) to 2.9 min (24 atoms, 16 k-points) on 16 vCPUs, summing to 8.8 min.", "Together these used 13 vCPU-hours.", "These runs were for 6 cuts of its faces together."]}}